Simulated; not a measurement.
{"formula": "LaIrIn", "space_group": "P-62m", "property": "Bader charges", "method": {"name": "r²SCAN, with Bader's analysis of the density", "program": "our DFT code", "known_error": "In our tests on over 100 crystals, our DFT code's and VASP's mean charges of an element differed by 0.01 e in the median, and by about 0.3 e at most, in perchlorates, where our DFT code's match a calculation with all the electrons."}, "notes": ["Sites are numbered by element in the order of the structure's list, and are given only where an element's atoms differ by 0.05 e or more.", "A Bader charge is not an oxidation state: in a salt it's usually smaller, and in an alloy it also counts how the atoms share the space.", "Our own script averages the atoms' charges, and gives any maximum of the density on a bond between two like atoms of a non-metal or metalloid to those atoms.", "Electrons between the atoms, as in an electride, count as an atom's unless the density has a maximum there.", "The values leave out spin–orbit coupling."], "values": {"mean_charges_e": {"La": 1.46, "Ir": -1.63, "In": 0.18}, "charges_of_unlike_sites_e": {"Ir1": -1.59, "Ir2": -1.66}, "mean_basin_volumes_Å3": {"La": 21.4, "Ir": 27.4, "In": 20.9}}, "structure": {"cell": {"a": 7.61, "c": 4.175}, "sites": [["La", "3f", 0.4141, 0, 0], ["Ir", "1a", 0, 0, 0], ["Ir", "2d", "1/3", "2/3", 0.5], ["In", "3g", 0.7554, 0, 0.5]], "relaxed_in": "r²SCAN", "starting_structure": "a calculated one from the Alexandria database"}, "ground_state": {"method": "r²SCAN", "program": "our DFT code", "energy_above_hull_meV_per_atom": 0, "magnetic_order": "none"}, "run_times": {"this_property": ["Our DFT code, r²SCAN single point with Bader charges (9 atoms, 588 k-points): 45 s on 4 vCPUs (AMD EPYC)."]}}